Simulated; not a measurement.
{"material": "amorphous SiO₂/largely crystalline HfO₂ with an oxide layer of 75% Ti and 25% Tb", "family": "dipole layers between amorphous silica and largely crystalline hafnia", "design": {"dopant": "Tb", "codopant": "Ti", "share": 75}, "added_cations_1e14_per_cm2": {"Tb": 1.81, "Ti": 5.44}, "method": "Learned potentials made this structure. NEP89 quenched the two films, and PET-MAD relaxed them, and then, with every mass set to 25 u, melted the middle of the stack at 5000 K, held it at 3200 K for 4.5 ps, cooled it to 1400 K in 9 ps and then to 100 K, and relaxed it. r²SCAN in our DFT code at 500 eV (PAW, Γ point, dipole correction) then relaxed it for up to 12 steps, towards 0.12 eV/Å. Atoms tagged 0 stayed where the potentials put them, and those tagged 2 moved as one body. The undoped stacks' and crystalline oxides' values were calculated beforehand in our DFT code, with the same PAW files. A threshold shift is the vacuum step of a blank, which is the same stack with a layer of HfO₂, less this stack's. The learned potential is poor for open 4f shells, so it melted Y in place of Tb, and only the DFT relaxation tells the two apart. There Tb is trivalent, with its 4f electrons held in the core, so their levels are left out of the gap.", "check_against_measurements": "This method missed its check: for six elements, differences between mean shifts were 0.32 V off, where 0.25 was allowed and predicting no change gives 0.44. That supports a large change's direction, and not its size. The other quantities are unchecked. No measured shift was compared for Tb. Measured with Ti alone, in other stacks: about +0.25 V for 1 nm of its oxide (Maeng et al., Applied Physics Letters 96, 082905, 2010).", "limits": "There is no silicon channel, gate metal or fixed charge, and the layer was put at the interface by hand. The potentials have no explicit long-range electrostatics. PET-MAD's energies favour large dipoles more than r²SCAN's do, so it probably exaggerates differences between layers. The slab's free faces can set its gap. The melt's height is fixed by an assumed volume for each oxide, which the added thickness mostly repeats.", "note": "This is one small glass. Its step scatters from glass to glass by 0.6 to 1.2 V, depending on the layer, so only the mean of many is a prediction. A state's shares are as our DFT code divides it among the atoms, and another division would give other shares.", "caution": "Some of these results are doubtful; see the notes after them.", "zero_of_the_shifts": "The blank only adds HfO₂ to HfO₂, which should shift nothing, yet its vacuum step lies 0.26 ± 0.05 V from that of the stack with no layer, for an unknown cause. So the zero of these shifts is unsure by about that much, and those from the blank were mostly more negative than the measured ones. This layer's mean shift is negative from the blank and positive from the stack with no layer, so the calculation doesn't show which way it moves a threshold.", "threshold_shift_of_all_cells_V": {"mean": -0.127, "standard_error": 0.06, "cells": 128, "mean_from_the_stack_with_no_layer": 0.138}, "r2SCAN": {"vacuum_step_hafnia_less_silica_eV": -0.172, "slab_gap_eV": 2.333, "highest_filled_state_shares": {"O": 0.94, "Si": 0.0, "Hf": 0.05, "Ti": 0.0, "Tb": 0.0}, "lowest_empty_state_shares": {"O": 0.19, "Si": 0.01, "Hf": 0.02, "Ti": 0.77, "Tb": 0.0}, "threshold_shift_V": -1.447, "largest_force_left_eV_per_angstrom": 0.108, "dopants": {"Tb": {"effective_coordination_number": 5.29, "oxygen_bond_angstrom": 2.289, "share_of_its_oxygens_on_Si": 0.6, "share_of_its_oxygens_on_Hf": 0.3}, "Ti": {"effective_coordination_number": 4.58, "oxygen_bond_angstrom": 1.899, "share_of_its_oxygens_on_Si": 0.27, "share_of_its_oxygens_on_Hf": 0.55}}, "Si_O_Si_bridges": 42, "oxygens_on_one_Si": 12, "O_O_bonds": 0}, "structure_from_the_learned_potentials": {"cell_angstrom": [10.5, 10.5, 29.0], "elements": "O O O O O O Si Si O Si Si O Si Si O O O Si O O O O O Si O Si O O O O O O Si O O Si Si Si O Si O O O O Si O O O Si O O Si Si Si O Si O O O Si O Si O O O Si O O O Si O O O Hf O Hf O O Hf O O O O O Hf Hf O O O O O O Hf O Hf O O O O Hf O O O O O O Hf Hf Hf Hf O O Hf O O O Hf Hf O O O Hf O O O Hf Hf Hf O Hf O O O Hf Hf O O Hf O O O O O Hf O Ti Ti O Ti Ti O O Ti O Ti O O O Tb O O O O O O Tb O", "tags": "01001011010111000000111110000110010111011001010100001110001000111111111121122112221212221211211211112221111212112222212221212222212112111211211111111111111111111111111", "positions_angstrom": [[6.141, 8.973, 7.511], [3.768, 6.894, 16.353], [9.391, 1.949, 9.271], [10.166, 5.298, 6.465], [0.8, 7.784, 10.11], [6.963, 2.756, 8.624], [8.318, 3.202, 9.436], [9.9, 0.742, 12.684], [1.742, 6.793, 5.693], [3.973, 10.288, 10.601], [8.683, 5.002, 7.071], [9.147, 0.35, 11.315], [6.7, 4.949, 14.23], [2.348, 0.236, 12.87], [5.403, 3.307, 6.666], [3.148, 7.397, 7.87], [1.824, 9.548, 8.194], [3.17, 6.574, 6.465], [3.683, 3.306, 8.644], [4.172, 9.455, 9.26], [5.178, 9.935, 11.618], [8.92, 6.788, 11.074], [7.266, 8.285, 12.583], [3.865, 2.934, 10.186], [3.576, 5.84, 10.875], [0.199, 6.823, 6.215], [8.494, 9.266, 6.787], [4.538, 7.1, 5.737], [6.724, 8.22, 5.216], [2.304, 4.764, 13.109], [5.116, 4.848, 14.326], [7.877, 6.436, 6.85], [0.592, 8.653, 8.781], [2.494, 3.406, 10.911], [10.077, 9.801, 9.264], [9.06, 0.413, 9.706], [0.05, 6.957, 11.288], [5.345, 0.463, 12.864], [7.638, 0.006, 9.025], [7.467, 6.85, 11.827], [3.546, 10.146, 16.292], [3.407, 5.007, 6.717], [8.854, 4.558, 8.645], [0.819, 5.507, 11.147], [5.357, 8.448, 6.154], [7.404, 5.798, 13.036], [4.016, 9.436, 6.496], [4.099, 1.368, 10.304], [8.147, 7.855, 6.005], [7.968, 3.675, 6.386], [6.979, 1.038, 6.678], [7.304, 10.127, 7.499], [1.203, 5.809, 16.019], [5.087, 5.428, 10.221], [7.313, 3.503, 13.844], [4.506, 4.257, 7.632], [0.11, 7.644, 7.617], [5.345, 5.358, 8.546], [5.756, 10.118, 14.192], [3.329, 9.028, 7.945], [9.567, 7.525, 5.237], [6.842, 2.643, 7.014], [7.955, 3.319, 11.047], [6.492, 1.535, 12.454], [2.569, 10.021, 11.416], [7.682, 2.651, 12.539], [5.12, 3.853, 10.724], [9.179, 2.154, 13.059], [6.237, 6.408, 10.808], [2.292, 4.914, 11.499], [0.685, 6.336, 17.453], [7.319, 5.508, 15.657], [0.067, 3.559, 23.782], [3.43, 9.736, 18.341], [10.257, 10.265, 20.038], [0.066, 10.25, 22.257], [5.316, 9.131, 21.97], [6.99, 5.205, 20.119], [5.41, 6.597, 19.694], [5.315, 6.409, 21.77], [5.316, 3.88, 21.96], [7.064, 3.56, 23.78], [3.71, 2.825, 20.612], [8.816, 9.135, 21.964], [5.063, 1.687, 19.736], [7.066, 4.998, 22.25], [0.068, 6.366, 23.722], [0.064, 1.116, 23.734], [5.164, 3.288, 18.195], [1.815, 9.13, 21.965], [10.442, 2.436, 19.772], [8.406, 2.589, 17.696], [1.815, 7.657, 23.354], [1.497, 0.061, 17.84], [3.43, 3.181, 17.076], [8.817, 3.885, 21.968], [7.165, 7.752, 19.82], [5.601, 7.399, 14.577], [8.606, 5.28, 18.09], [7.079, 9.241, 18.461], [5.324, 1.159, 21.773], [8.816, 6.412, 21.768], [3.563, 8.806, 23.784], [7.148, 10.435, 20.08], [5.869, 5.801, 17.865], [10.325, 5.004, 15.488], [7.033, 3.962, 18.451], [1.816, 2.411, 23.359], [8.888, 6.527, 19.689], [5.315, 7.659, 23.357], [8.856, 7.875, 17.894], [9.686, 10.03, 13.692], [0.068, 4.996, 22.251], [3.566, 6.363, 23.726], [1.82, 6.407, 21.768], [0.064, 8.807, 23.781], [3.566, 10.244, 22.256], [0.141, 9.096, 18.436], [7.065, 6.366, 23.725], [7.066, 8.808, 23.783], [8.817, 1.164, 21.773], [1.924, 2.558, 19.82], [1.818, 3.878, 21.964], [3.191, 1.67, 18.402], [3.567, 3.557, 23.781], [3.567, 4.996, 22.251], [8.815, 7.662, 23.352], [5.317, 2.412, 23.355], [3.568, 1.115, 23.725], [8.842, 1.343, 19.68], [1.812, 1.157, 21.776], [3.848, 10.43, 20.136], [2.165, 4.1, 18.527], [7.066, 10.25, 22.258], [8.978, 6.317, 16.425], [5.041, 8.211, 18.384], [5.554, 0.272, 17.972], [8.816, 2.412, 23.359], [7.302, 0.872, 15.704], [10.34, 1.531, 15.587], [7.07, 1.117, 23.733], [8.843, 7.795, 14.928], [8.828, 10.49, 17.936], [1.633, 6.244, 19.437], [1.014, 1.257, 12.716], [1.714, 0.192, 16.004], [8.8, 1.266, 16.524], [2.252, 2.017, 15.749], [5.43, 7.144, 16.636], [6.942, 8.535, 14.395], [3.787, 1.012, 13.154], [4.845, 2.098, 15.906], [5.449, 0.513, 16.072], [1.892, 9.814, 14.116], [0.064, 8.526, 14.38], [2.366, 4.669, 15.815], [0.299, 7.687, 12.699], [0.043, 5.2, 20.163], [0.904, 3.18, 14.511], [6.618, 8.737, 16.405], [0.361, 9.241, 16.133], [7.027, 2.514, 19.854], [2.16, 8.237, 18.731], [0.05, 7.628, 19.821], [1.42, 7.014, 14.967], [3.532, 6.246, 14.26], [3.568, 5.865, 19.999]]}, "structure_after_r2SCAN": {"cell_angstrom": [10.5, 10.5, 29.0], "elements": "O O O O O O Si Si O Si Si O Si Si O O O Si O O O O O Si O Si O O O O O O Si O O Si Si Si O Si O O O O Si O O O Si O O Si Si Si O Si O O O Si O Si O O O Si O O O Si O O O Hf O Hf O O Hf O O O O O Hf Hf O O O O O O Hf O Hf O O O O Hf O O O O O O Hf Hf Hf Hf O O Hf O O O Hf Hf O O O Hf O O O Hf Hf Hf O Hf O O O Hf Hf O O Hf O O O O O Hf O Ti Ti O Ti Ti O O Ti O Ti O O O Tb O O O O O O Tb O", "tags": "01001011010111000000111110000110010111011001010100001110001000111111111121122112221212221211211211112221111212112222212221212222212112111211211111111111111111111111111", "positions_angstrom": [[6.141, 8.973, 7.511], [4.055, 7.172, 16.289], [9.391, 1.949, 9.271], [10.166, 5.298, 6.465], [0.869, 7.767, 10.077], [6.963, 2.756, 8.624], [8.328, 3.202, 9.43], [10.026, 0.829, 12.667], [1.742, 6.793, 5.693], [4.054, 10.314, 10.581], [8.683, 5.002, 7.071], [9.233, 0.39, 11.321], [6.93, 4.925, 14.33], [2.473, 0.346, 12.796], [5.403, 3.307, 6.666], [3.148, 7.397, 7.87], [1.824, 9.548, 8.194], [3.17, 6.574, 6.465], [3.683, 3.306, 8.644], [4.172, 9.455, 9.26], [5.244, 9.902, 11.593], [9.091, 6.686, 11.123], [7.494, 8.273, 12.536], [3.97, 2.944, 10.179], [3.746, 5.889, 10.875], [0.199, 6.823, 6.215], [8.494, 9.266, 6.787], [4.538, 7.1, 5.737], [6.724, 8.22, 5.216], [2.634, 4.842, 13.126], [5.377, 4.951, 14.737], [7.877, 6.436, 6.85], [0.592, 8.653, 8.781], [2.643, 3.435, 10.969], [10.077, 9.801, 9.264], [9.067, 0.416, 9.719], [0.202, 6.962, 11.316], [5.478, 0.468, 12.801], [7.638, 0.006, 9.025], [7.624, 6.809, 11.834], [3.906, 10.312, 16.179], [3.407, 5.007, 6.717], [8.854, 4.558, 8.645], [1.013, 5.534, 11.227], [5.357, 8.448, 6.154], [7.454, 5.759, 13.033], [4.016, 9.436, 6.496], [4.234, 1.382, 10.256], [8.147, 7.855, 6.005], [7.968, 3.675, 6.386], [6.979, 1.038, 6.678], [7.304, 10.127, 7.499], [1.589, 5.967, 15.957], [5.224, 5.442, 10.214], [7.268, 3.443, 13.788], [4.506, 4.257, 7.632], [0.11, 7.644, 7.617], [5.345, 5.358, 8.546], [5.972, 10.162, 14.112], [3.329, 9.028, 7.945], [9.567, 7.525, 5.237], [6.842, 2.643, 7.014], [8.02, 3.368, 11.03], [6.617, 1.505, 12.306], [2.637, 10.089, 11.366], [7.758, 2.652, 12.497], [5.236, 3.86, 10.69], [9.258, 2.207, 13.043], [6.413, 6.39, 10.768], [2.496, 4.962, 11.528], [1.067, 6.505, 17.376], [7.845, 5.347, 15.61], [0.512, 3.701, 23.66], [3.838, 9.892, 18.227], [10.686, 10.406, 19.921], [0.511, 10.392, 22.135], [5.761, 9.273, 21.848], [7.415, 5.338, 19.983], [5.855, 6.729, 19.593], [5.76, 6.551, 21.648], [5.762, 4.022, 21.838], [7.509, 3.702, 23.658], [4.155, 2.96, 20.468], [9.261, 9.277, 21.842], [5.512, 1.825, 19.609], [7.511, 5.14, 22.128], [0.513, 6.508, 23.6], [0.509, 1.258, 23.612], [5.613, 3.43, 18.05], [2.26, 9.272, 21.843], [10.878, 2.582, 19.586], [8.773, 2.688, 17.448], [2.26, 7.799, 23.232], [1.874, 0.227, 17.752], [3.896, 3.35, 16.937], [9.262, 4.027, 21.846], [7.584, 7.896, 19.737], [6.029, 7.451, 14.58], [9.075, 5.367, 18.023], [7.488, 9.372, 18.383], [5.769, 1.3, 21.651], [9.261, 6.554, 21.646], [4.008, 8.948, 23.662], [7.558, 10.594, 19.962], [6.29, 5.984, 17.719], [10.74, 5.121, 15.428], [7.474, 4.085, 18.293], [2.261, 2.552, 23.237], [9.319, 6.655, 19.589], [5.76, 7.801, 23.235], [9.25, 7.982, 17.811], [9.871, 10.114, 13.685], [0.513, 5.138, 22.129], [4.012, 6.505, 23.604], [2.265, 6.549, 21.646], [0.509, 8.949, 23.659], [4.011, 10.386, 22.134], [0.55, 9.205, 18.34], [7.51, 6.508, 23.603], [7.511, 8.95, 23.661], [9.262, 1.306, 21.651], [2.38, 2.682, 19.664], [2.263, 4.019, 21.842], [3.645, 1.811, 18.25], [4.012, 3.699, 23.659], [4.012, 5.138, 22.129], [9.26, 7.804, 23.23], [5.762, 2.554, 23.233], [4.013, 1.257, 23.603], [9.298, 1.478, 19.563], [2.257, 1.299, 21.654], [4.256, 10.59, 20.014], [2.63, 4.233, 18.4], [7.511, 10.392, 22.136], [9.364, 6.39, 16.362], [5.434, 8.366, 18.328], [5.951, 0.394, 17.864], [9.261, 2.554, 23.237], [7.708, 0.834, 15.539], [10.798, 1.557, 15.506], [7.515, 1.259, 23.611], [9.145, 7.875, 14.881], [9.227, 10.608, 17.837], [2.074, 6.401, 19.358], [1.14, 1.352, 12.644], [2.022, 0.378, 15.943], [9.178, 1.307, 16.376], [2.662, 2.194, 15.673], [5.739, 7.337, 16.579], [7.327, 8.659, 14.362], [3.936, 1.079, 13.066], [5.267, 2.187, 15.76], [5.803, 0.593, 15.964], [2.088, 9.92, 14.054], [0.375, 8.654, 14.349], [2.77, 4.865, 15.754], [0.482, 7.772, 12.668], [0.492, 5.34, 20.04], [1.317, 3.346, 14.474], [6.972, 8.875, 16.328], [0.687, 9.343, 16.089], [7.495, 2.665, 19.7], [2.564, 8.392, 18.62], [0.473, 7.771, 19.745], [1.757, 7.152, 14.872], [3.894, 6.408, 14.229], [4.011, 6.009, 19.882]]}, "notes_on_the_results": {"known_limit": "Where our DFT code holds a lanthanide's 4f shell in the core, it uses pslibrary's PAW files with an added f projector. That projector was set by agreement with VASP, so a repeat in VASP isn't wholly independent. "}, "run_times": ["melt and quench of 2 cells with the learned potential PET-MAD, 64 runs (167 atoms): 2,082 to 5,155 s each on 4 vCPUs (AMD EPYC, Intel Xeon).", "r²SCAN relaxation in our DFT code, 128 runs (167 atoms): 120 to 1,335 s each on 16 vCPUs (AMD EPYC, Intel Xeon).", "HSE06 single point in our DFT code, 4 runs (167 atoms): 457 to 1,070 s each on 16 vCPUs (AMD EPYC, Intel Xeon)."]}